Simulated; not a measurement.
{"formula": "C2H9NO6P2", "space_group": "P-1", "property": "Bader charges", "method": {"name": "r²SCAN+rVV10, with Bader's analysis of the density", "program": "our DFT code", "known_error": "In our tests on over 100 crystals, our DFT code's and VASP's mean charges of an element differed by 0.01 e in the median, and by about 0.3 e at most, in perchlorates, where our DFT code's match a calculation with all the electrons."}, "notes": ["Sites are numbered by element in the order of the structure's list, and are given only where an element's atoms differ by 0.05 e or more.", "A Bader charge is not an oxidation state: in a salt it's usually smaller, and in an alloy it also counts how the atoms share the space.", "Our own script averages the atoms' charges, and gives any maximum of the density on a bond between two like atoms of a non-metal or metalloid to those atoms.", "The remaining notes are on the crystal's structure and ground state.", "The gap in r²SCAN+rVV10 is typically 20 to 30% too narrow, by our tests."], "values": {"mean_charges_e": {"C": -0.45, "H": 0.42, "P": 3.66, "O": -1.51, "N": -1.12}, "charges_of_unlike_sites_e": {"C1": -0.04, "C2": -0.86, "H1": 0.67, "H2": 0.67, "H3": 0.5, "H4": 0.05, "H5": 0.04, "H6": 0.49, "H7": 0.53, "H8": 0.08, "H9": 0.68, "H10": 0.69}, "mean_basin_volumes_Å3": {"C": 9.5, "H": 3.4, "P": 3.4, "O": 17.2, "N": 11.4}}, "structure": {"cell": {"a": 5.51, "b": 5.865, "c": 11.196, "alpha": 83.16, "beta": 82.23, "gamma": 76.93}, "sites": [["C", "2i", 0.1104, 0.8265, 0.6396], ["C", "2i", 0.2004, 0.6448, 0.7425], ["H", "1a", 0, 0, 0], ["H", "1e", 0.5, 0.5, 0], ["H", "2i", 0.0352, 0.3953, 0.8621], ["H", "2i", 0.0524, 0.0443, 0.3267], ["H", "2i", 0.0585, 0.7421, 0.5678], ["H", "2i", 0.0633, 0.5517, 0.2752], ["H", "2i", 0.1695, 0.3561, 0.1774], ["H", "2i", 0.2585, 0.9181, 0.6023], ["H", "2i", 0.338, 0.3536, 0.5138], ["H", "2i", 0.4543, 0.9288, 0.1956], ["P", "2i", 0.2852, 0.7785, 0.8684], ["P", "2i", 0.4631, 0.4199, 0.6812], ["O", "2i", 0.075, 0.9924, 0.8942], ["O", "2i", 0.2933, 0.5894, 0.9749], ["O", "2i", 0.3391, 0.2846, 0.6029], ["O", "2i", 0.3368, 0.4668, 0.3889], ["O", "2i", 0.4427, 0.7457, 0.2108], ["O", "2i", 0.4624, 0.1579, 0.1742], ["N", "2i", 0.0091, 0.4772, 0.2073]], "relaxed_in": "r²SCAN+rVV10", "starting_structure": "a measured one from the Crystallography Open Database"}, "ground_state": {"method": "r²SCAN+rVV10", "program": "our DFT code", "energy_above_hull_meV_per_atom": 76, "magnetic_order": "none"}, "run_times": {"this_property": ["Our DFT code, r²SCAN+rVV10 single point with Bader charges (40 atoms, 140 k-points): 28 s on 16 vCPUs (AMD EPYC)."]}}